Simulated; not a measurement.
{"formula": "La2RuIr3Ge4", "space_group": "P-4m2", "property": "optical response and colour of a metal", "method": {"name": "r²SCAN", "program": "dft", "known_error": "In our tests on 21 metals, its reflectance near 633 nm missed the measured one by 4 percentage points in the median, but by 19 to 28 in copper, TiN and AuAl₂, and in an earlier test by 38 in VN."}, "notes": ["The spectrum is that of independent particles, without local fields or spin–orbit coupling. The free electrons' damping isn't calculated, but taken as 0.1 eV. The transitions between bands are smeared by 0.1 eV, and their lifetimes, which would smooth peaks and dips, are left out.", "A reflectance is a flat surface's at normal incidence, and the colour is that of its mirror reflection in daylight. They and ε are means over polarisations. The film is free-standing and has that mean ε, and the sunlight is AM1.5G. The sphere is far smaller than the wavelength, and a value for a range is a mean over photon energy.", "r²SCAN misplaces the f levels of La, so the transitions from or to them are unreliable.", "The lowest plasmon is taken as the first energy at which ε₁ rises through zero with an ε₂ under 2, or under 5 if that zero is sharp. The strongest peak of energy loss can lie far higher. Over 8 eV ε₁ often grazes zero, so the plasmon can be many eV wide, and another zero could have counted. Its energy hasn't been tested against measurement."], "structure": {"cell": {"a": 4.336, "c": 9.945}, "sites": [["La", "2g", 0, 0.5, 0.2511], ["Ru", "1a", 0, 0, 0], ["Ir", "1b", 0.5, 0.5, 0], ["Ir", "2g", 0, 0.5, 0.6257], ["Ge", "1c", 0.5, 0.5, 0.5], ["Ge", "1d", 0, 0, 0.5], ["Ge", "2g", 0, 0.5, 0.8761]], "relaxed_in": "r²SCAN", "starting_structure": "a calculated one from the Alexandria database"}, "values": {"unscreened_plasma_energy_of_free_electrons_eV": 3.72, "least_unscreened_plasma_energy_over_polarisations_eV": 1.72, "polarisation_of_plasmon_and_onset": "across c", "lowest_plasmon_eV": 16.22, "interband_onset_eV": null, "reflectance_percent": {"450 nm": 45, "550 nm": 50, "633 nm": 50, "650 nm": 51}, "permittivity_at_633_nm": {"ε1": 1.5, "ε2": 17}, "interband_ε2": {"0.5 eV": 46, "0.75 eV": 33, "1 eV": 34, "1.25 eV": 25, "1.5 eV": 22, "2 eV": 17, "3 eV": 12, "5 eV": 9.4}, "colour_CIELAB": {"L*": 76, "a*": -2, "b*": 5, "C*": 5}, "sunlight_absorbed_by_an_opaque_piece_percent": 45, "daylight_through_a_10_nm_film_percent": 26, "width_of_hyperbolic_range_eV": 0.08, "absorption_of_a_small_sphere_in_water_um2_per_um3": {"400 to 700 nm": 17, "700 to 1350 nm": 5.9}, "mean_interband_ε2_from_800_to_2500_nm": 31}, "ground_state": {"method": "r²SCAN", "program": "dft", "energy_above_hull_meV_per_atom": 14, "magnetic_order": "none"}, "notes_on_the_results": {"notes": ["The free electrons' plasma energy is 3.72 eV (4.4 across c and 1.7 along c). The plasmon is given for light polarised across c, where the crystal conducts best. That polarisation's ε₁ first rises through zero at 1.27 eV, but with an ε₂ of 19 that is too damped to count as a plasmon. The lowest zero that is sharp, or has little loss, is the plasmon at 16.22 eV.", "Up to 8 eV, the mean ε₂ of the transitions between bands has a local peak of 10 at 4.8 eV. For light polarised across c, the ε₂ of the transitions between bands is already over 1 at 0.3 eV, the lowest energy that is looked at, so no onset is given. A clear window, in which it stays under 1 just above the plasmon, is looked for only where the plasmon lies under 5 eV.", "The absorption of a small sphere of it in water has no strong, clear peak between 0.5 and 5 eV, but rises to 46 μm² per μm³ by 5 eV. The sphere's plasmon needs ε₁ near −3.5 and a small ε₂.", "From 0.3 eV, the lowest energy that is looked at, to 0.38 eV the crystal is hyperbolic: ε₁ is negative for one polarisation and positive for another, and in both larger in size than ε₂. The loss matters least at 0.32 eV, where ε is −163 + 120i across c and 64 + 58i along c. Its upper end is set by the positive ε₁, and just beyond it ε is 66 + 66i along c."]}, "run_times": {"this_property": ["r²SCAN single point with independent-particle optics (10 atoms, 294 k-points, 147-point k-mesh for the optics, 175 bands, k·p interpolation between the k-points): 2.0 min on 4 vCPUs (AMD EPYC)."]}}